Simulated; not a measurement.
{"film": "amorphous Zn₂SiO₄", "gas": "NH₃", "bond": "Zn–O", "reaction": "Zn–O + NH₃ → Zn–NH₂ + H–O", "method": "Plane-wave PAW DFT in VASP 6.6.1, at Γ, in fixed periodic cells with one molecule and no spin. The learned potential PET-MAD, with D3(BJ), proposed paths from each bond's roomiest sides, chose the bonds that DFT repeats, and chose the optimiser's steps. r²SCAN+rVV10 converged every minimum and saddle on its own forces at 400 eV, and relaxed down both sides of each saddle. Vibrations, and the energies that an outcome or a doubt quotes, are also at those settings. The other energies are single points at those structures, at 600 eV and with harder PAW datasets for most non-metals, in r²SCAN+rVV10, r²SCAN, rev-vdW-DF2 and PBE0-D3(BJ), of which the last three may prefer other structures. The top and the products were also tried as a triplet and with opposed spins, in r²SCAN+rVV10.", "cells": "The film is modelled by 5 periodic cells, with no surface, which were chosen from 8 for a low energy and a wide gap. They were quenched from the melt, with springs to keep hot anions from pairing: 5 by the learned potential NEP89, under 1 GPa, at a median of about 8 K/ps. The learned potential PET-MAD-S 1.6 then annealed each briefly and kept whichever of 320 or more local disturbances lowered it, and r²SCAN+rVV10 relaxed it to zero stress. This record uses 3 of them, with their atoms relaxed again in VASP.", "atoms_in_a_cell": {"O": 64, "Si": 16, "Zn": 32}, "check_against_measurements": "These reactions missed our check against the literature, which is thin, and covers only H₂O and H₂ at Si–O, Ge–O, Si–Si and Si–N. With zero-point energies, r²SCAN+rVV10's lowest energies of reaction were 0.5 to 1.6 eV under four measured enthalpies, in silica, a sodium silicate and amorphous silicon, with one sign right. That mean error of 1.1 eV, or 530% of their size, misses both our first mark of 35% and the looser 0.3 eV that replaced it. Looking afterwards, we found each measured value between our lowest and typical ones, so these quickly made cells' most strained bonds are probably weaker than those that such measurements see. Only two of three measured orders were right, as H₂ came out harder to free from silicon than from its nitride. Two barriers met their mark of 25% on average, which says little: H₂'s release from silicon was 36% too high, and SiO₂'s typical barrier for H₂O matched a value that a model only extrapolates from the growth of cracks.", "known_errors": "In 14 such reactions of small molecules, all four functionals put the top too low against CCSD(T), by 0.16 to 0.23 eV on average (12 to 18%). So their agreement doesn't bound the error, and a rate may be 10³ to 10⁴ times too high at 25 °C, though tunnelling would raise the true one. Their energies of reaction were 0.03 to 0.05 eV off (4 to 8%). At 26 bonds in films, none of them a sulphide or selenide, our second DFT code agreed in r²SCAN+rVV10 to about 0.01 eV (1 to 2%). So did a 2×2×2 mesh, but for In₂O₃ and silicon's Si–Si, where it was 0.05 to 0.08 eV higher (3 to 13%). The search can miss the molecule's lowest pose near a bond, which leaves a barrier too low. The rest is by the learned potential. In a cell twice as wide, tops moved by 0.05 eV on average (3%) and products by 0.08 eV (13%), mostly down. The choice of random bonds leaves a typical value unsure by about 0.2 eV (11% of a top, and 27% of an energy of reaction), and a lowest value depends on these cells' few most strained bonds. The search is less sure in a film with a metal. In three of six such cases, twice the effort found a top or products 0.3 to 0.4 eV lower (about half the lowest values' mean size). It moved medians by up to 0.4 eV (45% of their mean size) for H₂O, and by up to 1.9 eV (160%) for HBr in Al₂O₃, so a large molecule's typical values in a dense film mean little.", "definitions": "The molecule H–Y splits across one of the film's bonds M–X, to give M–Y and X–H. Here M is Zn, X is O, and Y is the molecule's N. At a metal, Y usually ends among several cations, of which M is only one and needn't be the nearest, so a film's different bonds can give much the same products. Energies over the free gas include the strain of making room in a cell of fixed volume, which a surface would spare, and which can outweigh the bonds' own energies in a dense film or for a large molecule. The molecule reacts alone, inside the film. A second molecule, a surface, a charge or a radical can lower the barrier greatly. Other reactions, as where H goes to an atom that isn't bonded to M, weren't searched, and may be easier or end lower. These products too may lie lower once they have moved further apart. The top is the path's highest saddle, and the barrier counts from the lowest minimum found before it, which is usually the intact molecule near the bond or bound to M. Its way through the film to that minimum isn't included, and may be the slower step. The potential also proposed other forms of the molecule and of the products near the path's two ends, and the ways between those and the path weren't followed. The energy of reaction is that of the products' lowest form found. Where the film relaxed lower once the gas was taken away, energies count from that. Rates are for one bond, by harmonic transition-state theory, with no tunnelling or back reaction. Only the molecule, M, X and X's own H vibrate, none more softly than 60 cm⁻¹. A prefactor goes with the barrier as given, and so holds the zero-point term. The rate at 1 bar is the rate once there times the chance that a molecule is there, in equilibrium with an ideal gas, and free energies have each gas at 1 bar. The film needn't last at these temperatures.", "search": "The cells have 352 such bonds. The potential searched 24 at random, and 24 more whose tops or products were their cell's lowest in a quicker look at the rest. At the random ones it found a saddle at 22 and products that didn't last at 2. Those counts aren't DFT's.", "summary_eV": {"the lowest top over the free gas": {"r²SCAN+rVV10": -0.53, "r²SCAN": -0.21, "rev-vdW-DF2": -0.38, "PBE0-D3(BJ)": -0.44}, "the barrier at the bond with the lowest top": {"r²SCAN+rVV10": 1.39, "r²SCAN": 1.4, "rev-vdW-DF2": 1.35, "PBE0-D3(BJ)": 1.44}, "the lowest energy of reaction": {"r²SCAN+rVV10": -1.7, "r²SCAN": -1.38, "rev-vdW-DF2": -1.6, "PBE0-D3(BJ)": -1.64}, "a typical top over the free gas": {"r²SCAN+rVV10": 1.91, "r²SCAN": 2.26, "rev-vdW-DF2": 2.04, "PBE0-D3(BJ)": 2.03, "note": "It's over 3 bonds. M and X stay bonded at 2 of them."}, "a typical barrier": {"note": "None is given at a metal, where it would mostly measure dragging a bound molecule from another cation to a crowded bond."}, "a typical energy of reaction": {"r²SCAN+rVV10": 1.32, "r²SCAN": 1.68, "rev-vdW-DF2": 1.47, "PBE0-D3(BJ)": 1.45, "note": "It's over 3 bonds. M and X stay bonded at 2 of them."}}, "methods_agree_on": {"the sign of the lowest energy of reaction": true, "the sign of a typical energy of reaction": true, "the order of the bonds' tops": true, "the order of their energies of reaction": true}, "bonds": [{"cell": 1, "atoms_M_and_X": [85, 59], "chosen_for": "being typical", "outcome": "The path has one saddle. The barrier counts from another minimum of the molecule's, which lies 0.06 eV under the path's start. The molecule rests on another atom than M, and the barrier includes its move from there, where it may split more easily. With the rest of the film held, the reacting atoms have no unstable vibration at the top, so their softest stands in for it, and any rate is rougher.", "over_the_free_gas_and_the_bare_film_eV": {"before the top": {"r²SCAN+rVV10": 0.99, "r²SCAN": 1.34, "rev-vdW-DF2": 1.19, "PBE0-D3(BJ)": 1.07}, "top": {"r²SCAN+rVV10": 1.74, "r²SCAN": 2.11, "rev-vdW-DF2": 1.81, "PBE0-D3(BJ)": 1.92}, "products": {"r²SCAN+rVV10": 1.38, "r²SCAN": 1.75, "rev-vdW-DF2": 1.45, "PBE0-D3(BJ)": 1.52}}, "barrier_eV": {"r²SCAN+rVV10": 0.74, "r²SCAN": 0.78, "rev-vdW-DF2": 0.62, "PBE0-D3(BJ)": 0.85}, "r²SCAN+rVV10": {"zero-point_energies_to_add_eV": {"before the top": 0.17, "top": 0.05, "products": 0.11}, "bare_film": {"M's_neighbours_Å": "O 1.87, O 1.96, O 2.07, O 2.09", "X's_neighbours_Å": "Si 1.67, Zn 2.07, Zn 2.15, Zn 2.16", "angles_at_X_from_M_degrees": [98, 113, 121], "distances_Å": {"M–X": 2.07}, "Bader_charges": {"M": 1.3, "X": -1.48}, "gap_at_Γ_eV": {"r²SCAN+rVV10": 2.72, "PBE0-D3(BJ)": 4.84}}, "before the top": {"distances_Å": {"M–X": 3.73, "M–Y": 2.8, "Y–H": 1.03, "X–H": 3.4}, "Bader_charges": {"M": 1.26, "X": -1.5, "Y": -1.33, "H": 0.48}, "Y's_neighbours_Å": "H 1.01, H 1.03, H 1.03, Zn 1.91", "other_bonds_changed": {"made": {"O–Zn(M)": 1, "Zn–N(Y)": 1}, "parted": {"O–Zn": 3}}, "gap_at_Γ_eV": {"r²SCAN+rVV10": 2.71, "PBE0-D3(BJ)": 4.79}}, "top": {"distances_Å": {"M–X": 3.52, "M–Y": 2.48, "Y–H": 1.56, "X–H": 1.06}, "Bader_charges": {"M": 1.28, "X": -1.49, "Y": -1.31, "H": 0.64}, "other_bonds_changed": {"made": {"O–Zn(M)": 1, "O–Zn": 1, "Zn–N(Y)": 1}, "parted": {"O–Zn": 2, "O(X)–Zn": 1}}, "gap_at_Γ_eV": {"r²SCAN+rVV10": 2.42, "PBE0-D3(BJ)": 4.4}}, "products": {"distances_Å": {"M–X": 3.57, "M–Y": 2.17, "Y–H": 2.52, "X–H": 1.01}, "Bader_charges": {"M": 1.31, "X": -1.48, "Y": -1.35, "H": 0.66}, "Y's_neighbours_Å": "H 1.02, H 1.02, Zn 1.96, Zn 2.17, Zn 2.33", "other_bonds_changed": {"made": {"O–Zn": 2, "O–Zn(M)": 1, "Zn–N(Y)": 1}, "parted": {"O–Zn": 3, "O(X)–Zn": 1}}, "gap_at_Γ_eV": {"r²SCAN+rVV10": 2.3, "PBE0-D3(BJ)": 4.27}}, "atoms_about_M_at_the_top_Å": "Zn(M) 0.00 0.00 0.00; O -0.31 1.75 -0.64; O -0.86 -1.58 0.61; O 1.89 0.28 0.84; O 1.36 -1.34 -1.12; N(Y) -1.80 -0.33 -1.67; H -2.01 -1.15 -1.11; H(H) -0.60 0.05 -2.60; Si 2.52 -0.98 0.03; Zn -0.23 -2.57 -0.86; Zn 1.05 2.50 0.43; O -1.80 0.96 1.91; Zn -2.39 1.25 -0.73; H -2.37 -0.46 -2.51; O(X) -0.15 0.40 -3.50; O 2.12 1.66 -2.59; Si 1.44 0.77 -3.79; O -2.59 2.24 -2.44; O -1.61 -3.11 -2.45; O 2.40 -0.49 -4.06; Zn -1.28 -2.36 -4.25; O -4.10 -2.08 -2.04; Zn -1.76 0.73 -4.81; O 1.39 1.70 -5.13", "rates": {"25 °C": {"log10_prefactor_per_s": 14.7, "log10_rate_once_there_per_s": 2.1, "log10_rate_at_1_bar_per_s": -25.5, "its_range_over_the_methods": [-31.9, -25.5], "free_energy_of_reaction_eV": 1.95}, "400 °C": {"log10_prefactor_per_s": 13.7, "log10_rate_once_there_per_s": 8.1, "log10_rate_at_1_bar_per_s": -9.1, "its_range_over_the_methods": [-11.9, -9.1], "free_energy_of_reaction_eV": 2.6}, "900 °C": {"log10_prefactor_per_s": 13.5, "log10_rate_once_there_per_s": 10.3, "log10_rate_at_1_bar_per_s": -3.3, "its_range_over_the_methods": [-4.9, -3.3], "free_energy_of_reaction_eV": 3.41}}}}, {"cell": 2, "atoms_M_and_X": [108, 43], "chosen_for": "being typical", "outcome": "The path has one saddle. The barrier counts from another minimum of the molecule's, which lies 0.26 eV under the path's start. The molecule rests on another atom than M, and the barrier includes its move from there, where it may split more easily. M and X stay bonded in the products.", "over_the_free_gas_and_the_bare_film_eV": {"before the top": {"r²SCAN+rVV10": 0.1, "r²SCAN": 0.44, "rev-vdW-DF2": 0.36, "PBE0-D3(BJ)": 0.17}, "top": {"r²SCAN+rVV10": 1.95, "r²SCAN": 2.3, "rev-vdW-DF2": 2.11, "PBE0-D3(BJ)": 2.09}, "products": {"r²SCAN+rVV10": 1.13, "r²SCAN": 1.5, "rev-vdW-DF2": 1.24, "PBE0-D3(BJ)": 1.33}}, "barrier_eV": {"r²SCAN+rVV10": 1.85, "r²SCAN": 1.86, "rev-vdW-DF2": 1.75, "PBE0-D3(BJ)": 1.92}, "r²SCAN+rVV10": {"zero-point_energies_to_add_eV": {"before the top": 0.14, "top": 0.08, "products": 0.09}, "top's_imaginary_wavenumber_with_the_rest_of_the_film_held_per_cm": 97, "bare_film": {"M's_neighbours_Å": "O 1.96, O 1.96, O 1.98, O 1.99", "X's_neighbours_Å": "Si 1.61, Zn 1.98, Zn 2.03", "angles_at_X_from_M_degrees": [100, 121], "distances_Å": {"M–X": 1.98}, "Bader_charges": {"M": 1.33, "X": -1.49}, "gap_at_Γ_eV": {"r²SCAN+rVV10": 2.75, "PBE0-D3(BJ)": 4.85}}, "before the top": {"distances_Å": {"M–X": 1.97, "M–Y": 3.32, "Y–H": 1.02, "X–H": 4.68}, "Bader_charges": {"M": 1.32, "X": -1.49, "Y": -1.29, "H": 0.48}, "Y's_neighbours_Å": "H 1.02, H 1.03, H 1.03, Zn 2.07", "other_bonds_changed": {"made": {"Zn–N(Y)": 1}}, "gap_at_Γ_eV": {"r²SCAN+rVV10": 2.68, "PBE0-D3(BJ)": 4.77}}, "top": {"distances_Å": {"M–X": 2.31, "M–Y": 2.1, "Y–H": 1.85, "X–H": 0.99}, "Bader_charges": {"M": 1.31, "X": -1.46, "Y": -1.33, "H": 0.61}, "other_bonds_changed": {"made": {"O–Zn": 1, "Zn–N(Y)": 1}, "parted": {"O–Zn": 3, "O(X)–Zn": 1}}, "gap_at_Γ_eV": {"r²SCAN+rVV10": 2.33, "PBE0-D3(BJ)": 4.31}}, "products": {"distances_Å": {"M–X": 2.07, "M–Y": 2.07, "Y–H": 3.96, "X–H": 1.0}, "Bader_charges": {"M": 1.33, "X": -1.49, "Y": -1.3, "H": 0.67}, "Y's_neighbours_Å": "H 1.02, H 1.02, Zn 2.03, Zn 2.07", "other_bonds_changed": {"made": {"Zn–N(Y)": 1}, "parted": {"O(X)–Zn": 1}}, "gap_at_Γ_eV": {"r²SCAN+rVV10": 2.17, "PBE0-D3(BJ)": 4.14}}, "atoms_about_M_at_the_top_Å": "Zn(M) 0.00 0.00 0.00; H(H) 1.77 -0.73 0.54; O -1.38 -1.41 0.30; O -0.99 1.57 0.79; O 1.18 -0.62 -1.61; N(Y) 1.75 1.11 0.34; O(X) 1.41 -1.38 1.19; H 1.67 1.47 1.30; H 1.68 1.97 -0.21; Zn -2.65 -0.73 -1.01; Zn -0.64 -3.18 0.32; Zn 2.31 -2.21 -1.43; Zn 3.50 0.43 -0.38; Si 2.43 -1.11 2.46; O 2.99 1.24 -2.17; O 1.39 3.75 -0.30; O 1.70 -0.30 3.68; O 3.64 -0.11 2.01; O 3.94 -1.58 -0.56; O 0.02 -3.75 2.14; Zn 3.26 1.52 2.87; O 3.13 -2.53 2.74", "rates": {"25 °C": {"log10_prefactor_per_s": 13.6, "log10_rate_once_there_per_s": -17.6, "log10_rate_at_1_bar_per_s": -29.4, "its_range_over_the_methods": [-35.4, -29.4], "free_energy_of_reaction_eV": 1.68}, "400 °C": {"log10_prefactor_per_s": 13.2, "log10_rate_once_there_per_s": -0.6, "log10_rate_at_1_bar_per_s": -10.6, "its_range_over_the_methods": [-13.2, -10.6], "free_energy_of_reaction_eV": 2.31}, "900 °C": {"log10_prefactor_per_s": 13.1, "log10_rate_once_there_per_s": 5.2, "log10_rate_at_1_bar_per_s": -4.0, "its_range_over_the_methods": [-5.5, -4.0], "free_energy_of_reaction_eV": 3.1}}}}, {"cell": 3, "atoms_M_and_X": [90, 50], "chosen_for": "being typical", "outcome": "The path has one saddle. The barrier counts from another minimum of the molecule's, which lies 1.68 eV under the path's start. The molecule rests on another atom than M, and the barrier includes its move from there, where it may split more easily. The products' lowest form is 0.33 eV under the path's own end. By its atoms' positions, the film at the minimum before the top is in another of this cell's known forms, which with no gas lies 0.22 eV under this bond's reference, so that energy counts from that form. The steps' energies, and any difference from the path's start or end, don't allow for that. M and X stay bonded in the products.", "over_the_free_gas_and_the_bare_film_eV": {"before the top": {"r²SCAN+rVV10": -1.02, "r²SCAN": -0.72, "rev-vdW-DF2": -0.83, "PBE0-D3(BJ)": -1.0}, "top": {"r²SCAN+rVV10": 2.04, "r²SCAN": 2.37, "rev-vdW-DF2": 2.2, "PBE0-D3(BJ)": 2.08}, "products": {"r²SCAN+rVV10": 1.46, "r²SCAN": 1.78, "rev-vdW-DF2": 1.73, "PBE0-D3(BJ)": 1.49}}, "barrier_eV": {"r²SCAN+rVV10": 3.06, "r²SCAN": 3.09, "rev-vdW-DF2": 3.03, "PBE0-D3(BJ)": 3.07}, "r²SCAN+rVV10": {"zero-point_energies_to_add_eV": {"before the top": 0.15, "top": 0.0, "products": 0.14}, "top's_imaginary_wavenumber_with_the_rest_of_the_film_held_per_cm": 619, "bare_film": {"M's_neighbours_Å": "O 1.94, O 1.98, O 1.98, O 2.00", "X's_neighbours_Å": "Si 1.64, Zn 1.94, Zn 1.97", "angles_at_X_from_M_degrees": [106, 113], "distances_Å": {"M–X": 1.94}, "Bader_charges": {"M": 1.34, "X": -1.47}, "gap_at_Γ_eV": {"r²SCAN+rVV10": 2.74, "PBE0-D3(BJ)": 4.85}}, "before the top": {"distances_Å": {"M–X": 1.92, "M–Y": 2.85, "Y–H": 1.02, "X–H": 2.72}, "Bader_charges": {"M": 1.33, "X": -1.47, "Y": -1.3, "H": 0.43}, "Y's_neighbours_Å": "H 1.02, H 1.02, H 1.04, Zn 2.00", "other_bonds_changed": {"made": {"O–Zn": 7, "Zn–N(Y)": 1}, "parted": {"O–Zn": 5}}, "gap_at_Γ_eV": {"r²SCAN+rVV10": 2.7, "PBE0-D3(BJ)": 4.82}}, "top": {"distances_Å": {"M–X": 2.26, "M–Y": 2.19, "Y–H": 1.28, "X–H": 1.19}, "Bader_charges": {"M": 1.34, "X": -1.48, "Y": -1.39, "H": 0.57}, "other_bonds_changed": {"made": {"O–Zn": 1, "Zn–N(Y)": 1}, "parted": {"O–Zn": 2, "O(X)–Zn": 1}}, "gap_at_Γ_eV": {"r²SCAN+rVV10": 2.65, "PBE0-D3(BJ)": 4.69}}, "products": {"distances_Å": {"M–X": 2.23, "M–Y": 1.94, "Y–H": 3.63, "X–H": 0.98}, "Bader_charges": {"M": 1.31, "X": -1.46, "Y": -1.31, "H": 0.64}, "Y's_neighbours_Å": "H 1.01, H 1.02, Zn 1.94, Zn 1.94", "other_bonds_changed": {"made": {"Zn–N(Y)": 1}}, "gap_at_Γ_eV": {"r²SCAN+rVV10": 2.15, "PBE0-D3(BJ)": 4.14}}, "atoms_about_M_at_the_top_Å": "Zn(M) 0.00 0.00 0.00; H(H) -1.16 -0.37 1.52; O -0.57 -0.63 -1.79; O 0.60 1.89 -0.19; O 1.41 -1.47 0.17; N(Y) -0.05 -0.38 2.15; O(X) -2.09 -0.08 0.85; H 0.91 -0.73 2.09; H 0.01 0.47 2.70; O 1.63 0.61 -2.27; Zn 2.28 -1.08 -1.52; Si 1.48 2.07 -1.58; O -1.67 -2.59 -0.40; Si -2.45 1.46 1.28; O -1.31 2.17 2.16; O -2.62 2.40 -0.02; O 0.07 -3.15 1.93; Zn -0.96 -1.90 3.12; O 1.92 1.67 2.83; Zn -3.28 -1.98 0.49; O -2.76 -2.55 2.39; O -3.86 1.33 2.12; O -4.69 -0.75 -0.14; O -1.39 0.33 4.53", "rates": {"25 °C": {"log10_prefactor_per_s": 15.0, "log10_rate_once_there_per_s": -36.7, "log10_rate_at_1_bar_per_s": -36.7, "its_range_over_the_methods": [-37.1, -36.1], "free_energy_of_reaction_eV": 2.06}, "400 °C": {"log10_prefactor_per_s": 13.8, "log10_rate_once_there_per_s": -9.1, "log10_rate_at_1_bar_per_s": -10.8, "its_range_over_the_methods": [-13.2, -10.8], "free_energy_of_reaction_eV": 2.7}, "900 °C": {"log10_prefactor_per_s": 13.5, "log10_rate_once_there_per_s": 0.4, "log10_rate_at_1_bar_per_s": -4.1, "its_range_over_the_methods": [-5.5, -4.1], "free_energy_of_reaction_eV": 3.51}}}}, {"cell": 3, "atoms_M_and_X": [92, 8], "chosen_for": "a low top and low products", "outcome": "The path has one saddle. The molecule rests on another atom than M, and the barrier includes its move from there, where it may split more easily. The products' lowest form is 0.82 eV under the path's own end. M and X are still bonded at the path's end, so any barrier to their parting isn't included.", "over_the_free_gas_and_the_bare_film_eV": {"before the top": {"r²SCAN+rVV10": -1.92, "r²SCAN": -1.61, "rev-vdW-DF2": -1.72, "PBE0-D3(BJ)": -1.87}, "top": {"r²SCAN+rVV10": -0.51, "r²SCAN": -0.2, "rev-vdW-DF2": -0.35, "PBE0-D3(BJ)": -0.47}, "products": {"r²SCAN+rVV10": -1.7, "r²SCAN": -1.38, "rev-vdW-DF2": -1.6, "PBE0-D3(BJ)": -1.64}}, "barrier_eV": {"r²SCAN+rVV10": 1.4, "r²SCAN": 1.41, "rev-vdW-DF2": 1.37, "PBE0-D3(BJ)": 1.4}, "r²SCAN+rVV10": {"zero-point_energies_to_add_eV": {"before the top": 0.15, "top": 0.05, "products": 0.12}, "top's_imaginary_wavenumber_with_the_rest_of_the_film_held_per_cm": 18, "film_relaxed_lower_by_eV": 0.22, "bare_film": {"M's_neighbours_Å": "O 1.97, O 2.01, O 2.01, O 2.04", "X's_neighbours_Å": "Si 1.62, Zn 2.00, Zn 2.01", "angles_at_X_from_M_degrees": [94, 143], "distances_Å": {"M–X": 2.01}, "Bader_charges": {"M": 1.38, "X": -1.49}, "gap_at_Γ_eV": {"r²SCAN+rVV10": 2.67, "PBE0-D3(BJ)": 4.8}}, "before the top": {"distances_Å": {"M–X": 2.0, "M–Y": 3.45, "Y–H": 1.03, "X–H": 3.69}, "Bader_charges": {"M": 1.38, "X": -1.49, "Y": -1.28, "H": 0.5}, "Y's_neighbours_Å": "H 1.03, H 1.03, H 1.03, Zn 2.00", "other_bonds_changed": {"made": {"O–Zn": 4, "Zn–N(Y)": 1}, "parted": {"O–Zn": 2}}, "gap_at_Γ_eV": {"r²SCAN+rVV10": 2.8, "PBE0-D3(BJ)": 4.92}}, "top": {"distances_Å": {"M–X": 2.48, "M–Y": 2.17, "Y–H": 1.54, "X–H": 1.07}, "Bader_charges": {"M": 1.33, "X": -1.48, "Y": -1.38, "H": 0.62}, "other_bonds_changed": {"made": {"O–Zn": 4, "Zn–N(Y)": 1}, "parted": {"O–Zn": 2}}, "gap_at_Γ_eV": {"r²SCAN+rVV10": 2.72, "PBE0-D3(BJ)": 4.83}}, "products": {"distances_Å": {"M–X": 2.98, "M–Y": 1.9, "Y–H": 3.4, "X–H": 0.99}, "Bader_charges": {"M": 1.26, "X": -1.46, "Y": -1.31, "H": 0.67}, "Y's_neighbours_Å": "H 1.02, H 1.03, Zn 1.90, Zn 1.97", "other_bonds_changed": {"made": {"O–Zn": 5, "O–Zn(M)": 1, "Zn–N(Y)": 1}, "parted": {"O–Zn": 3, "O–Zn(M)": 2}}, "gap_at_Γ_eV": {"r²SCAN+rVV10": 2.73, "PBE0-D3(BJ)": 4.84}}, "atoms_about_M_at_the_top_Å": "Zn(M) 0.00 0.00 0.00; O 0.07 -1.84 -0.63; O 0.02 0.64 -1.89; O 1.48 -0.04 1.35; H(H) -1.01 1.73 0.10; N(Y) -2.02 0.64 0.47; H -1.97 0.06 1.31; O(X) -0.23 2.47 0.07; H -2.47 0.08 -0.27; O -0.56 -1.27 2.19; Si 0.61 -0.27 2.75; Zn 0.52 -2.68 1.09; Zn 1.07 2.80 -1.47; Si -0.82 3.75 0.92; Zn -3.36 2.07 0.99; O -1.98 3.22 1.94; Zn 2.18 3.94 0.98; O 0.43 4.34 1.78; O -1.40 4.77 -0.17", "rates": {"25 °C": {"log10_prefactor_per_s": 14.1, "log10_rate_once_there_per_s": -9.7, "log10_rate_at_1_bar_per_s": -9.7, "its_range_over_the_methods": [-9.7, -9.1], "free_energy_of_reaction_eV": -1.12}, "400 °C": {"log10_prefactor_per_s": 13.1, "log10_rate_once_there_per_s": 2.6, "log10_rate_at_1_bar_per_s": 2.6, "its_range_over_the_methods": [2.6, 2.9], "free_energy_of_reaction_eV": -0.47}, "900 °C": {"log10_prefactor_per_s": 12.9, "log10_rate_once_there_per_s": 6.8, "log10_rate_at_1_bar_per_s": 6.1, "its_range_over_the_methods": [4.9, 6.1], "free_energy_of_reaction_eV": 0.35}}}}, {"cell": 3, "atoms_M_and_X": [110, 53], "chosen_for": "a low top", "outcome": "The path has one saddle. In the settled film from which these energies count, M and X have parted with no gas.", "over_the_free_gas_and_the_bare_film_eV": {"before the top": {"r²SCAN+rVV10": -1.92, "r²SCAN": -1.61, "rev-vdW-DF2": -1.73, "PBE0-D3(BJ)": -1.88}, "top": {"r²SCAN+rVV10": -0.53, "r²SCAN": -0.21, "rev-vdW-DF2": -0.38, "PBE0-D3(BJ)": -0.44}, "products": {"r²SCAN+rVV10": -1.45, "r²SCAN": -1.15, "rev-vdW-DF2": -1.26, "PBE0-D3(BJ)": -1.44}}, "barrier_eV": {"r²SCAN+rVV10": 1.39, "r²SCAN": 1.4, "rev-vdW-DF2": 1.35, "PBE0-D3(BJ)": 1.44}, "r²SCAN+rVV10": {"zero-point_energies_to_add_eV": {"before the top": 0.14, "top": 0.03, "products": 0.11}, "top's_imaginary_wavenumber_with_the_rest_of_the_film_held_per_cm": 156, "film_relaxed_lower_by_eV": 0.22, "bare_film": {"M's_neighbours_Å": "O 1.87, O 1.89, O 1.90", "X's_neighbours_Å": "Si 1.62, Zn 1.93, Zn 2.04", "angles_at_X_from_M_degrees": [65, 113, 139], "distances_Å": {"M–X": 3.35}, "Bader_charges": {"M": 1.32, "X": -1.47}, "gap_at_Γ_eV": {"r²SCAN+rVV10": 2.67, "PBE0-D3(BJ)": 4.8}}, "before the top": {"distances_Å": {"M–X": 3.16, "M–Y": 2.0, "Y–H": 1.03, "X–H": 2.21}, "Bader_charges": {"M": 1.3, "X": -1.47, "Y": -1.28, "H": 0.5}, "Y's_neighbours_Å": "H 1.03, H 1.03, H 1.03, Zn 2.00", "other_bonds_changed": {"made": {"O–Zn": 3, "O(X)–Zn": 1}, "parted": {"O–Zn": 1}}, "gap_at_Γ_eV": {"r²SCAN+rVV10": 2.79, "PBE0-D3(BJ)": 4.91}}, "top": {"distances_Å": {"M–X": 3.09, "M–Y": 1.95, "Y–H": 1.6, "X–H": 1.05}, "Bader_charges": {"M": 1.27, "X": -1.46, "Y": -1.34, "H": 0.66}, "other_bonds_changed": {"made": {"O–Zn": 3}, "parted": {"O–Zn": 1}}, "gap_at_Γ_eV": {"r²SCAN+rVV10": 2.72, "PBE0-D3(BJ)": 4.67}}, "products": {"distances_Å": {"M–X": 3.05, "M–Y": 1.96, "Y–H": 2.64, "X–H": 1.03}, "Bader_charges": {"M": 1.28, "X": -1.49, "Y": -1.31, "H": 0.69}, "Y's_neighbours_Å": "H 1.02, H 1.02, Zn 1.92, Zn 1.96", "other_bonds_changed": {"made": {"O–Zn": 6, "Zn–N(Y)": 1}, "parted": {"O–Zn": 3}}, "gap_at_Γ_eV": {"r²SCAN+rVV10": 2.75, "PBE0-D3(BJ)": 4.86}}, "atoms_about_M_at_the_top_Å": "Zn(M) 0.00 0.00 0.00; N(Y) 0.83 -1.71 -0.45; O 1.52 1.00 0.80; O -1.48 -0.02 1.33; O -0.36 0.93 -1.74; H 1.56 -1.82 0.27; H(H) 0.21 -1.67 -1.92; H 0.25 -2.53 -0.26; Si -1.19 0.01 -2.77; O(X) -0.58 -1.56 -2.60; O -2.72 -0.02 -2.29; Zn 3.40 -1.77 -1.07; Zn -2.09 -2.95 -2.37; O -1.11 0.37 -4.34; O 1.08 -3.51 -3.16; Zn 0.46 -2.34 -4.46; O -2.59 -2.34 -4.29", "rates": {"25 °C": {"log10_prefactor_per_s": 14.4, "log10_rate_once_there_per_s": -9.1, "log10_rate_at_1_bar_per_s": -9.1, "its_range_over_the_methods": [-9.9, -8.4], "free_energy_of_reaction_eV": -0.87}, "400 °C": {"log10_prefactor_per_s": 13.5, "log10_rate_once_there_per_s": 3.1, "log10_rate_at_1_bar_per_s": 3.1, "its_range_over_the_methods": [2.7, 3.4], "free_energy_of_reaction_eV": -0.2}, "900 °C": {"log10_prefactor_per_s": 13.2, "log10_rate_once_there_per_s": 7.2, "log10_rate_at_1_bar_per_s": 6.7, "its_range_over_the_methods": [5.4, 6.7], "free_energy_of_reaction_eV": 0.65}}}}], "run_times": ["r²SCAN+rVV10 relaxation of the film alone, in VASP, 3 runs (112 atoms): 537 to 803 s each on 16 vCPUs (AMD EPYC, Intel Xeon).", "a search for the reaction's paths with the learned potential PET-MAD and D3(BJ), 3 runs (116 atoms): 4,541 to 6,304 s each on 8 vCPUs (AMD EPYC).", "r²SCAN+rVV10 search for the saddle and its two sides, in VASP, with the learned potential PET-MAD choosing the steps, 5 runs (116 atoms): 2,938 to 8,551 s each on 16 vCPUs (AMD EPYC, Intel Xeon).", "r²SCAN+rVV10 relaxation of the products, in VASP, with the learned potential PET-MAD choosing the steps, 5 runs (116 atoms): 382 to 1,442 s each on 16 vCPUs (AMD EPYC, Intel Xeon).", "r²SCAN+rVV10 relaxation of the film once the gas is taken out, in VASP, with the learned potential PET-MAD choosing the steps, 5 runs (112 atoms): 764 to 4,887 s each on 16 vCPUs (AMD EPYC).", "single points in r²SCAN+rVV10, then rev-vdW-DF2, then r²SCAN, then PBE0-D3(BJ), in VASP, 22 runs (4 to 116 atoms): 165 to 4,328 s each on 16 vCPUs (AMD EPYC, Intel Xeon).", "r²SCAN+rVV10 vibrations of the reacting atoms, by finite differences, in VASP, 20 runs (112 to 116 atoms): 1,252 to 5,479 s each on 16 vCPUs (AMD EPYC, Intel Xeon).", "r²SCAN+rVV10 single points with no spin, opposed spins and as a triplet, in VASP, 10 runs (116 atoms): 1,014 to 2,290 s each on 16 vCPUs (AMD EPYC, Intel Xeon).", "r²SCAN+rVV10 relaxation and vibrations of the free gas, in VASP (4 atoms): 650 s on 16 vCPUs (Intel Xeon)."]}